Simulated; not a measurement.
{"material": "amorphous La₀.₇B₀.₃O₁.₀₉N₀.₂₇ on 4H-SiC", "family": "amorphous insulators on GaN and silicon carbide", "design": {"channel": "4H-SiC", "host": "La", "guest": "B", "share": 0.3, "nitrogen": 0.2}, "what": "one cell of amorphous La₀.₇B₀.₃O₁.₀₉N₀.₂₇", "formula": "La31B13N12O48", "method": "Quenched from the melt with the learned potential PET-MAD, which also gave the vibrations, and relaxed with its cell in r²SCAN (our DFT code). The gap with vibrations is from one snapshot, so its difference from the gap at rest is noisy. A gap is at Γ. It passes over one filled level for every 20 anions, and up to as many empty ones that are spread over fewer than ten atoms. The optical permittivity is from r²SCAN in VASP.", "check_against_measurements": {"summary": "Barriers for holes were compared with 18 photoemission values from three groups, mostly of simple oxides on GaN. A change of insulator within one group's values was 0.63 eV off, against 1.03 eV for predicting no change, but among the metal oxides alone it was hardly better than predicting no change. Barriers for electrons failed the same check (1.6 eV off, no better than no change), and oxynitrides, the interface's own dipole and the other properties are unchecked.", "properties": {"barrier for holes": {"bar": "missed, with an error in a change of 0.63 eV, where 0.5 was allowed and predicting no change gives 1.03", "least_change_taken_as_resolved": "0.65 eV"}}, "failed": {"barrier for electrons": "an error in a change of 1.63 eV, against a bar of 0.50 and 1.60 for predicting no change"}}, "known_limit": "Against 12 measured cases on GaN and SiC, ten of this method's conduction edges were within about 0.8 eV, as often high as low. MgO's was about 3 eV too low, and that of an oxide of Al and Ti 1.5 eV too high. So a change in the barrier for electrons between insulators was no better than predicting none.", "caveats": ["By our own rule, a cell is partly crystallised if its cations' strongest Bragg peak is over half a perfect crystal's. Glassy ones have 0.15 to 0.4 of it, and some lie between.", "The hybrid's gaps of these glasses can miss those of real films by about 2 eV either way. Silica's is 9.9 eV against a measured 8.9 (Afanas'ev and Stesmans, 2000), and MgO's barriers on GaN are 2.3 eV for holes and 0.1 for electrons, against a measured 1.2 and 2.8 (Supardan and colleagues, 2019)."], "quench_ps": 14.1, "partly_crystallised": false, "density_g_cm3": 5.484, "optical_permittivity_zz": 4.165, "gap_ev": {"r2scan": 3.124, "hse06": 3.939, "dielectric_dependent_pbe0": 4.599, "dielectric_dependent_pbe0_with_vibrations": 4.087}, "cations": {"B": {"anions_around": 2.846, "median_bond_angstrom": 1.408}, "La": {"anions_around": 6.839, "median_bond_angstrom": 2.527}}, "largest_force_left_ev_angstrom": 0.066, "structure_from_learned_potential": {"lattice_angstrom": [[11.777, 0.0, 0.0], [0.0, 11.777, 0.0], [0.0, 0.0, 11.777]], "sites_fractional": [["O", 0.8248, 0.5518, 0.5724], ["B", 0.9095, 0.4822, 0.2258], ["La", 0.1191, 0.7904, 0.5798], ["O", 0.9074, 0.5744, 0.9427], ["B", 0.7349, 0.2806, 0.0008], ["La", 0.5479, 0.3032, 0.8216], ["O", 0.5494, 0.7945, 0.8853], ["B", 0.5514, 0.8691, 0.9747], ["O", 0.1034, 0.1759, 0.8821], ["O", 0.7923, 0.3165, 0.0939], ["La", 0.0799, 0.2177, 0.6666], ["O", 0.6331, 0.1402, 0.7354], ["N", 0.716, 0.0367, 0.4882], ["O", 0.4809, 0.3411, 0.4394], ["La", 0.8639, 0.9588, 0.1502], ["La", 0.3218, 0.3994, 0.5467], ["O", 0.8368, 0.7674, 0.146], ["O", 0.2132, 0.698, 0.4048], ["La", 0.0092, 0.7213, 0.2517], ["O", 0.9281, 0.0904, 0.2797], ["O", 0.9437, 0.8236, 0.9279], ["La", 0.7838, 0.2331, 0.283], ["O", 0.8451, 0.5478, 0.2942], ["La", 0.7413, 0.0658, 0.8803], ["N", 0.3675, 0.5106, 0.1692], ["O", 0.1272, 0.9776, 0.4811], ["O", 0.3141, 0.8372, 0.5858], ["O", 0.9133, 0.8087, 0.3895], ["O", 0.0921, 0.551, 0.3392], ["O", 0.8983, 0.0777, 0.9984], ["La", 0.0389, 0.9805, 0.8629], ["La", 0.1246, 0.1692, 0.3375], ["La", 0.3407, 0.8476, 0.7866], ["O", 0.1629, 0.4163, 0.6945], ["O", 0.4162, 0.4339, 0.7392], ["N", 0.901, 0.0572, 0.7113], ["O", 0.1821, 0.7597, 0.0856], ["La", 0.4359, 0.73, 0.4604], ["O", 0.5996, 0.1789, 0.2086], ["La", 0.8391, 0.475, 0.7641], ["La", 0.7743, 0.215, 0.6052], ["O", 0.6819, 0.942, 0.2973], ["O", 0.9478, 0.3747, 0.2522], ["O", 0.3265, 0.3459, 0.0524], ["O", 0.7859, 0.2952, 0.8937], ["La", 0.631, 0.465, 0.4998], ["B", 0.568, 0.5379, 0.0313], ["O", 0.7545, 0.9044, 0.7414], ["La", 0.6865, 0.7067, 0.2542], ["La", 0.5818, 0.9718, 0.6382], ["B", 0.1572, 0.5981, 0.4266], ["O", 0.9936, 0.2075, 0.481], ["La", 0.9249, 0.9939, 0.4607], ["La", 0.1709, 0.436, 0.1835], ["N", 0.1507, 0.8365, 0.7717], ["La", 0.5098, 0.6132, 0.7525], ["O", 0.7142, 0.6346, 0.7701], ["O", 0.5467, 0.7742, 0.6363], ["La", 0.4169, 0.2817, 0.2746], ["La", 0.9819, 0.262, 0.0146], ["N", 0.3898, 0.0371, 0.7071], ["N", 0.6334, 0.2114, 0.0001], ["O", 0.2389, 0.3347, 0.3401], ["N", 0.4901, 0.4629, 0.9908], ["La", 0.388, 0.6944, 0.09], ["B", 0.566, 0.1782, 0.0944], ["O", 0.9638, 0.5381, 0.1333], ["O", 0.2374, 0.2061, 0.5484], ["B", 0.6482, 0.979, 0.4066], ["O", 0.0527, 0.5898, 0.7138], ["O", 0.1916, 0.9528, 0.0149], ["La", 0.0928, 0.6877, 0.8893], ["B", 0.1199, 0.5196, 0.649], ["La", 0.2687, 0.1469, 0.0115], ["B", 0.3981, 0.4407, 0.0765], ["B", 0.3658, 0.1309, 0.7656], ["B", 0.9824, 0.5178, 0.0132], ["O", 0.4567, 0.1371, 0.0827], ["O", 0.6558, 0.9157, 0.011], ["N", 0.0812, 0.4595, 0.9792], ["La", 0.7573, 0.7293, 0.5886], ["B", 0.147, 0.8736, 0.089], ["O", 0.4516, 0.8917, 0.0309], ["N", 0.6271, 0.6228, 0.0711], ["La", 0.7649, 0.7352, 0.94], ["N", 0.7664, 0.3327, 0.443], ["N", 0.153, 0.5452, 0.5357], ["O", 0.6386, 0.6649, 0.4367], ["O", 0.928, 0.3395, 0.6584], ["B", 0.8588, 0.9445, 0.6947], ["La", 0.9427, 0.4312, 0.4646], ["O", 0.4466, 0.5663, 0.5579], ["O", 0.3377, 0.095, 0.3093], ["O", 0.4765, 0.7745, 0.2499], ["La", 0.3139, 0.0309, 0.5062], ["O", 0.1335, 0.2297, 0.1389], ["O", 0.917, 0.8624, 0.6308], ["La", 0.4875, 0.975, 0.2198], ["La", 0.2698, 0.4334, 0.8658], ["O", 0.5293, 0.954, 0.4338], ["O", 0.3165, 0.6456, 0.8661], ["O", 0.6666, 0.3893, 0.685], ["O", 0.0621, 0.9028, 0.1642], ["N", 0.3469, 0.2211, 0.8302]]}, "structure_after_r2scan": {"lattice_angstrom": [[11.564, -0.121, 0.077], [-0.121, 11.966, -0.032], [0.077, -0.032, 11.78]], "sites_fractional": [["O", 0.8381, 0.5424, 0.5564], ["B", 0.8975, 0.4682, 0.2205], ["La", 0.1283, 0.7891, 0.5853], ["O", 0.9039, 0.5795, 0.9427], ["B", 0.7281, 0.2886, 0.9999], ["La", 0.5507, 0.3122, 0.8154], ["O", 0.5516, 0.8375, 0.8518], ["B", 0.5493, 0.8766, 0.9631], ["O", 0.0998, 0.1737, 0.8834], ["O", 0.7848, 0.3188, 0.0958], ["La", 0.0895, 0.2167, 0.6708], ["O", 0.6269, 0.14, 0.7357], ["N", 0.7194, 0.021, 0.5056], ["O", 0.4819, 0.3477, 0.4353], ["La", 0.8591, 0.9539, 0.1512], ["La", 0.3295, 0.4057, 0.5533], ["O", 0.8312, 0.766, 0.1813], ["O", 0.22, 0.6934, 0.4099], ["La", 0.0125, 0.7226, 0.2621], ["O", 0.9264, 0.0789, 0.286], ["O", 0.9399, 0.8305, 0.9514], ["La", 0.7776, 0.2172, 0.2796], ["O", 0.8162, 0.5147, 0.2879], ["La", 0.7307, 0.0733, 0.8847], ["N", 0.3711, 0.5087, 0.1728], ["O", 0.1389, 0.9731, 0.4941], ["O", 0.3385, 0.8363, 0.6032], ["O", 0.946, 0.793, 0.4264], ["O", 0.0901, 0.5528, 0.3407], ["O", 0.8886, 0.0804, 0.0034], ["La", 0.0312, 0.9811, 0.8656], ["La", 0.1265, 0.1532, 0.3275], ["La", 0.3302, 0.8644, 0.8178], ["O", 0.1666, 0.4221, 0.7], ["O", 0.4214, 0.4522, 0.7401], ["N", 0.9037, 0.0607, 0.712], ["O", 0.1737, 0.7626, 0.0925], ["La", 0.4501, 0.7331, 0.4522], ["O", 0.5847, 0.1894, 0.2008], ["La", 0.8471, 0.4783, 0.7545], ["La", 0.7752, 0.2095, 0.6088], ["O", 0.6808, 0.9888, 0.2974], ["O", 0.9505, 0.3683, 0.2432], ["O", 0.3267, 0.3389, 0.0676], ["O", 0.7821, 0.3084, 0.8939], ["La", 0.6459, 0.4601, 0.4864], ["B", 0.5523, 0.5449, 0.0024], ["O", 0.7594, 0.9086, 0.7586], ["La", 0.678, 0.6594, 0.2248], ["La", 0.5777, 0.9556, 0.6513], ["B", 0.1585, 0.5957, 0.4297], ["O", 0.0048, 0.1942, 0.4844], ["La", 0.9321, 0.9938, 0.4741], ["La", 0.1646, 0.4307, 0.188], ["N", 0.143, 0.8365, 0.7797], ["La", 0.5127, 0.6292, 0.7356], ["O", 0.7213, 0.6374, 0.7551], ["O", 0.5834, 0.7691, 0.6081], ["La", 0.4114, 0.2785, 0.2777], ["La", 0.9756, 0.2644, 0.0128], ["N", 0.3768, 0.0433, 0.7264], ["N", 0.6246, 0.2193, 0.9939], ["O", 0.2247, 0.327, 0.3392], ["N", 0.483, 0.4538, 0.9875], ["La", 0.3757, 0.6925, 0.0926], ["B", 0.5563, 0.1781, 0.0863], ["O", 0.9478, 0.5382, 0.1351], ["O", 0.2556, 0.2101, 0.5586], ["B", 0.647, 0.9901, 0.4135], ["O", 0.0557, 0.5914, 0.7162], ["O", 0.1897, 0.9506, 0.0161], ["La", 0.0906, 0.6893, 0.896], ["B", 0.1223, 0.5202, 0.6513], ["La", 0.265, 0.1502, 0.0079], ["B", 0.3982, 0.4358, 0.0818], ["B", 0.3597, 0.1441, 0.7715], ["B", 0.9736, 0.5202, 0.0153], ["O", 0.4555, 0.1167, 0.07], ["O", 0.6525, 0.9155, 0.0124], ["N", 0.0743, 0.4615, 0.9833], ["La", 0.7809, 0.7241, 0.5586], ["B", 0.1434, 0.876, 0.095], ["O", 0.4459, 0.8773, 0.0212], ["N", 0.6045, 0.6413, 0.0211], ["La", 0.7635, 0.7474, 0.9129], ["N", 0.7698, 0.313, 0.4397], ["N", 0.1521, 0.5392, 0.5356], ["O", 0.6484, 0.6567, 0.412], ["O", 0.936, 0.3382, 0.6553], ["B", 0.8606, 0.9478, 0.7026], ["La", 0.9545, 0.4119, 0.4587], ["O", 0.4574, 0.5703, 0.5508], ["O", 0.3362, 0.0908, 0.3099], ["O", 0.4834, 0.7735, 0.2448], ["La", 0.3237, 0.0344, 0.5175], ["O", 0.127, 0.2235, 0.135], ["O", 0.9208, 0.8656, 0.6434], ["La", 0.4909, 0.9729, 0.2174], ["La", 0.2727, 0.44, 0.8722], ["O", 0.5267, 0.9589, 0.4347], ["O", 0.3106, 0.6524, 0.8866], ["O", 0.6734, 0.3877, 0.6752], ["O", 0.0645, 0.9071, 0.1772], ["N", 0.3432, 0.2392, 0.828]]}, "run_times": ["r²SCAN and HSE06 on the channel's crystal in our DFT code (8 atoms): 8 s on 16 vCPUs (Intel Xeon).", "melt, quench and vibrations of the glass with PET-MAD, 6 runs (104 atoms): 1,012 to 1,452 s each on 4 vCPUs (Intel Xeon).", "r²SCAN relaxation of the glass in our DFT code, 6 runs (104 atoms): 184 to 1,135 s each on 16 vCPUs (AMD EPYC, Intel Xeon).", "levels of the glass in our DFT code, once with HSE06 and twice with dielectric-dependent PBE0, 6 runs (104 atoms): 271 to 829 s each on 16 vCPUs (AMD EPYC, Intel Xeon).", "melt and quench of the insulator on the channel with PET-MAD, 10 runs (274 atoms): 1,111 to 4,411 s each on 16 vCPUs (AMD EPYC).", "r²SCAN relaxation of the stack in our DFT code, 10 runs (370 atoms): 212 to 639 s each on 16 vCPUs (AMD EPYC, Intel Xeon)."]}